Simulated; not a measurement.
{"formula": "Ca2Ti3O8", "space_group": "P6_3mc", "property": "relaxed structure and formation energy", "method": {"name": "r²SCAN", "program": "dft", "known_error": "On oxides and halides in our tests, it missed measured formation enthalpies by 0.07 eV per atom and volumes by 1% on average. Its competing phases and elements may have used one too. Put on one zero, their energies agreed within 0.13 meV per atom in nine of ten, but about one magnetic run in fifty ended in another state."}, "notes": ["A learned potential took the relaxation's first steps, and DFT finished it. No distortion of lower symmetry was looked for, except any that an order of spins or orbitals brings, so the crystal may be unstable against one.", "The hull is built from a list of measured and predicted phases of these elements, in the same method. Most of those were relaxed by a learned potential and then loosely by DFT, which in a few left the potential's cell as it was.", "In our tests the cohesive energies of 22 transition metals missed by 0.4 eV per atom on average, and a compound carries its elements' errors in proportion.", "A label such as Ca1 counts that element's sites, in the structure's order.", "The formation energy is relative to fcc Ca, ω-Ti (lower in r²SCAN than its usual form) and O₂ molecules.", "The relaxed crystal is itself among the listed phases, one from the Materials Project.", "The gap in r²SCAN is typically 20 to 30% too narrow, by our tests."], "values": {"formation_energy_eV_per_atom": -3.307, "energy_above_hull_meV_per_atom": 116, "cohesive_energy_eV_per_atom": 6.46, "band_gap_eV": 2.95, "gap_is_direct": false, "least_direct_gap_eV": 3.22, "density_g_per_cm3": 3.53, "volume_Å3_per_atom": 12.73, "magnetic_order": "none", "dimensions_of_bonding": 3, "is_polar": true, "nearest_neighbours_Å": {"Ti–O": 1.92, "Ca–O": 2.15}, "neighbours": {"Ca1": "4 O (3 at 2.15 and 1 at 2.25 Å) [CaO₄ tetrahedron, angles 106 to 113°]", "Ca2": "6 O (3 at 2.31 and 3 at 2.37 Å) [CaO₆ octahedron, angles 67 to 102°]", "Ti": "6 O (2 at 1.92, 3 at 1.99 and 1 at 2.07 Å) [TiO₆ octahedron, angles 80 to 99°]", "O1": "3 Ti at 1.99 Å", "O2": "3 Ti at 2.07 Å and 1 Ca at 2.25 Å", "O3": "2 Ti at 1.92 Å (101° apart) and 1 Ca at 2.31 Å", "O4": "2 Ti at 1.99 Å and 2 Ca at 2.15 and 2.37 Å"}, "shortest_distances_of_other_pairs_Å": {"Ti–Ti": 2.95, "Ca–Ti": 3.42, "Ca–Ca": 3.62}, "lowest_mixture_of_other_formulas": [{"formula": "CaTi2O5", "space_group": "Pbam", "share_of_atoms": 0.615, "formation_energy_eV_per_atom": -3.408, "structure_is_by_analogy": true}, {"formula": "CaTiO3", "space_group": "Pnma", "share_of_atoms": 0.385, "formation_energy_eV_per_atom": -3.447, "structure_is_from": "the Materials Project"}], "energy_above_that_mixture_meV_per_atom": 116}, "structure": {"cell": {"a": 6.039, "c": 10.481}, "sites": [["Ca", "2b", "1/3", "2/3", 0], ["Ca", "2b", "1/3", "2/3", 0.4056], ["Ti", "6c", 0.163, 0.837, 0.6846], ["O", "2a", 0, 0, 0.0859], ["O", "2b", "1/3", "2/3", 0.785], ["O", "6c", 0.1558, 0.8442, 0.2748], ["O", "6c", 0.4772, 0.5228, 0.5804]], "relaxed_in": "r²SCAN", "before_relaxation": {"source": "a calculated one from the Materials Project", "space_group": "P6_3mc", "cell": {"a": 6.093, "c": 10.619}, "sites": [["Ca", "2b", "1/3", "2/3", 0], ["Ca", "2b", "1/3", "2/3", 0.4042], ["Ti", "6c", 0.1633, 0.8367, 0.6829], ["O", "2a", 0, 0, 0.0847], ["O", "2b", "1/3", "2/3", 0.7842], ["O", "6c", 0.1567, 0.8433, 0.272], ["O", "6c", 0.4769, 0.5231, 0.5784]]}}, "notes_on_the_results": {"notes": ["Through its 4 O, Ca1 shares corners with 3 Ca (Ca–O–Ca 106°) and 9 Ti. Through its 6 O, Ca2 shares edges with 3 Ti, and corners with 3 Ca (Ca–O–Ca 106°) and 6 Ti. Through its 6 O, Ti shares edges with 1 Ca and 4 Ti, and corners with 5 Ca.", "Another structure of this formula, one from the Materials Project in space group C2/m, lies 107 meV per atom below the crystal. That structure has a formation energy of −3.415 eV per atom and 12.3 Å³ per atom, and is listed with 13 atoms in its primitive cell. On its own mesh of k-points, that structure's gap is 3.2 eV in r²SCAN.", "No moments survive from a start with parallel spins.", "The band gap is indirect, from H to Γ. The least direct gap lies at M."]}, "run_times": {"relaxation_and_ground_state": ["The learned potential PET-MAD, first guess at the structure, which DFT may not use (26 atoms): 11 s on 4 vCPUs (AMD EPYC).", "r²SCAN single point, 2 runs (26 atoms): 26 s (48 k-points, spin-polarised) and 38 s (144 k-points) on 4 vCPUs (AMD EPYC).", "r²SCAN relaxation (26 atoms, 48 k-points, 5 steps): 11 s on 16 vCPUs (AMD EPYC).", "r²SCAN single point with band energies, 2 runs (26 atoms, 48 k-points): 14 s (bands at 31 k-points) and 20 s (bands at 40 k-points) on 16 vCPUs (AMD EPYC).", "Together these used 17 vCPU-minutes."]}}